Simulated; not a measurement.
{"formula": "KNO3", "space_group": "Pnma", "property": "phonon spectrum", "method": {"name": "harmonic phonons by finite displacements in r²SCAN", "program": "The DFT code for the forces and phonopy 4.13 for the interpolation, with our own scripts for the force constants and sums", "known_error": "In our tests of r²SCAN on insulators without moments, the highest optical frequency at Γ, without any longitudinal shift, was typically 1.3% from the measured one (91 crystals) and the entropy at 298 K 1.2% (62), with nine in ten within about 6 and 4%, but one soft polar mode was 30% too low."}, "notes": ["The force constants are from frozen waves at 8 distinct wavevectors, on a superlattice that is at least 11 Å across.", "The LO–TO splitting is from Born charges and ε∞ found by perturbation theory with r²SCAN.", "The optical frequencies at Γ are without the shift of the longitudinal modes.", "The sums over the modes are given whether or not the crystal survives to each temperature, and leave out anharmonicity and thermal expansion.", "An instability between the calculated wavevectors could be missed, as could a weak one to a uniform strain.", "The Debye temperature is that of a Debye spectrum with the same mean frequency, and can lie far from the usual one, which rests on the sound waves.", "The dispersion's lines are in the reciprocal axes of the conventional cell, and run from Γ up to the wave that doubles the primitive cell. A point with * is interpolated, which is least sure for the lowest branches, and can make a real mode imaginary. At ζ = 0 the longitudinal modes have their shift for that direction.", "Wavevectors q are in the reciprocal axes of the conventional cell.", "The remaining notes are on the crystal's structure and ground state.", "The gap in r²SCAN is typically 20 to 30% too narrow, by our tests."], "caution": "The crystal's structure or ground state is in some doubt; see the notes after the results.", "structure": {"cell": {"a": 7.114, "b": 5.753, "c": 7.058}, "sites": [["K", "4c", 0.1419, 0.25, 0.0962], ["N", "4c", 0.135, 0.25, 0.6387], ["O", "4c", 0.2469, 0.25, 0.5021], ["O", "8d", 0.0798, 0.0615, 0.7085]], "relaxed_in": "r²SCAN", "starting_structure": "a calculated one from the Materials Project"}, "values": {"has_imaginary_modes": false, "highest_frequency_cm-1": 1476, "optical_frequencies_at_gamma_cm-1": [48, 60, 72, 75, 76, 80, 83, 85, 87, 88, 95, 98, 105, 106, 110, 112, 123, 124, 127, 127, 129, 131, 140, 144, 144, 145, 156, 156, 156, 161, 163, 163, 164, 721, 721, 722, 722, 727, 727, 729, 730, 824, 825, 826, 828, 1087, 1087, 1089, 1089, 1360, 1367, 1386, 1393, 1412, 1417, 1428, 1432], "highest_longitudinal_frequency_at_gamma_cm-1": 1476, "frequencies_at_zone_boundary_cm-1": {"q = (0, 0, 1/2)": [29, 29, 48, 48, 59, 59, 75, 75, 85, 85, 92, 92, 96, 96, 102, 102, 109, 109, 117, 117, 127, 127, 129, 129, 139, 139, 148, 148, 152, 152, 156, 156, 161, 161, 175, 175, 721, 721, 722, 722, 728, 728, 728, 728, 824, 824, 828, 828, 1088, 1088, 1088, 1088, 1371, 1371, 1394, 1394, 1407, 1407, 1458, 1458], "q = (1/2, 0, 0)": [35, 35, 47, 47, 54, 54, 61, 61, 87, 87, 88, 88, 96, 96, 107, 107, 107, 107, 117, 117, 127, 127, 127, 127, 134, 134, 142, 142, 152, 152, 160, 160, 160, 160, 185, 185, 721, 721, 722, 722, 727, 727, 730, 730, 826, 826, 827, 827, 1087, 1087, 1089, 1089, 1373, 1373, 1386, 1386, 1404, 1404, 1451, 1451], "q = (1/2, 0, 1/2)": [43, 43, 53, 53, 59, 59, 63, 63, 80, 80, 91, 91, 97, 97, 99, 99, 111, 111, 120, 120, 124, 124, 126, 126, 136, 136, 150, 150, 156, 156, 158, 158, 164, 164, 170, 170, 722, 722, 722, 722, 728, 728, 728, 728, 826, 826, 827, 827, 1088, 1088, 1088, 1088, 1375, 1375, 1396, 1396, 1402, 1402, 1452, 1452], "q = (0, 1/2, 0)": [48, 48, 50, 50, 65, 65, 65, 65, 78, 78, 89, 89, 97, 97, 104, 104, 113, 113, 117, 117, 122, 122, 129, 129, 139, 139, 145, 145, 151, 151, 157, 157, 169, 169, 170, 170, 722, 722, 723, 723, 728, 728, 728, 728, 824, 824, 827, 827, 1088, 1088, 1088, 1088, 1381, 1381, 1384, 1384, 1419, 1419, 1461, 1461], "q = (0, 1/2, 1/2)": [49, 49, 62, 62, 66, 66, 76, 76, 79, 79, 90, 90, 97, 97, 98, 98, 105, 105, 113, 113, 124, 124, 126, 126, 140, 140, 149, 149, 154, 154, 161, 161, 163, 163, 175, 175, 722, 722, 723, 723, 728, 728, 728, 728, 824, 824, 827, 827, 1088, 1088, 1088, 1088, 1378, 1378, 1393, 1393, 1401, 1401, 1468, 1468], "q = (1/2, 1/2, 0)": [55, 55, 55, 55, 71, 71, 71, 71, 87, 87, 87, 87, 95, 95, 95, 95, 120, 120, 120, 120, 127, 127, 127, 127, 138, 138, 138, 138, 147, 147, 147, 147, 172, 172, 172, 172, 722, 722, 722, 722, 728, 728, 728, 728, 826, 826, 826, 826, 1088, 1088, 1088, 1088, 1388, 1388, 1388, 1388, 1432, 1432, 1432, 1432], "q = (1/2, 1/2, 1/2)": [60, 60, 60, 60, 68, 68, 68, 68, 85, 85, 85, 85, 96, 96, 96, 96, 117, 117, 117, 117, 127, 127, 127, 127, 137, 137, 137, 137, 153, 153, 153, 153, 170, 170, 170, 170, 722, 722, 722, 722, 728, 728, 728, 728, 826, 826, 826, 826, 1088, 1088, 1088, 1088, 1388, 1388, 1388, 1388, 1434, 1434, 1434, 1434]}, "dispersion_cm-1": {"(ζ, 0, 0)": {"ζ = 0": [0, 0, 0, 48, 61, 72, 75, 76, 80, 85, 87, 88, 89, 95, 98, 105, 106, 110, 112, 123, 124, 127, 127, 131, 133, 144, 145, 145, 149, 156, 156, 156, 161, 163, 164, 203, 721, 721, 722, 722, 727, 727, 729, 730, 825, 826, 827, 828, 1087, 1087, 1089, 1089, 1360, 1367, 1386, 1393, 1412, 1417, 1432, 1463], "ζ = 1/4*": [18, 26, 32, 47, 52, 67, 70, 77, 78, 80, 86, 93, 93, 99, 102, 105, 108, 108, 112, 120, 125, 127, 129, 130, 135, 138, 143, 144, 149, 155, 158, 159, 160, 162, 171, 198, 721, 721, 722, 722, 727, 727, 729, 730, 825, 826, 826, 828, 1087, 1087, 1089, 1089, 1364, 1373, 1382, 1396, 1402, 1413, 1440, 1460], "ζ = 1/2": [35, 35, 47, 47, 54, 54, 61, 61, 87, 87, 88, 88, 96, 96, 107, 107, 107, 107, 117, 117, 127, 127, 127, 127, 134, 134, 142, 142, 152, 152, 160, 160, 160, 160, 185, 185, 721, 721, 722, 722, 727, 727, 730, 730, 826, 826, 827, 827, 1087, 1087, 1089, 1089, 1373, 1373, 1386, 1386, 1404, 1404, 1451, 1451]}, "(0, ζ, 0)": {"ζ = 0": [0, 0, 0, 49, 61, 72, 75, 76, 80, 83, 85, 87, 88, 95, 98, 105, 110, 112, 117, 123, 124, 127, 127, 129, 131, 140, 144, 145, 145, 156, 156, 161, 163, 163, 164, 203, 721, 721, 722, 722, 727, 727, 729, 730, 824, 825, 827, 828, 1087, 1087, 1089, 1089, 1360, 1367, 1393, 1412, 1417, 1428, 1432, 1476], "ζ = 1/4*": [24, 30, 45, 56, 60, 68, 71, 71, 74, 82, 91, 92, 93, 98, 101, 102, 108, 115, 116, 118, 124, 127, 129, 130, 133, 134, 140, 151, 154, 156, 157, 157, 160, 164, 165, 193, 721, 722, 722, 723, 727, 727, 728, 729, 824, 824, 827, 828, 1087, 1087, 1089, 1089, 1368, 1371, 1390, 1403, 1414, 1427, 1443, 1472], "ζ = 1/2": [48, 48, 50, 50, 65, 65, 65, 65, 78, 78, 89, 89, 97, 97, 104, 104, 113, 113, 117, 117, 122, 122, 129, 129, 139, 139, 145, 145, 151, 151, 157, 157, 169, 169, 170, 170, 722, 722, 723, 723, 728, 728, 728, 728, 824, 824, 827, 827, 1088, 1088, 1088, 1088, 1381, 1381, 1384, 1384, 1419, 1419, 1461, 1461]}, "(0, 0, ζ)": {"ζ = 0": [0, 0, 0, 48, 61, 72, 75, 76, 80, 83, 85, 87, 88, 98, 105, 106, 109, 110, 112, 124, 127, 127, 129, 131, 131, 140, 144, 145, 152, 156, 156, 161, 163, 163, 164, 194, 721, 721, 722, 722, 727, 727, 729, 730, 824, 825, 828, 828, 1087, 1087, 1089, 1089, 1360, 1367, 1386, 1393, 1417, 1428, 1432, 1469], "ζ = 1/4*": [20, 26, 41, 43, 48, 73, 73, 75, 82, 86, 87, 92, 94, 98, 102, 103, 106, 117, 117, 117, 123, 126, 130, 131, 138, 139, 147, 147, 148, 155, 157, 159, 160, 163, 166, 188, 721, 721, 722, 722, 727, 727, 728, 730, 824, 825, 828, 828, 1087, 1087, 1088, 1089, 1363, 1375, 1380, 1399, 1413, 1414, 1446, 1466], "ζ = 1/2": [29, 29, 48, 48, 59, 59, 75, 75, 85, 85, 92, 92, 96, 96, 102, 102, 109, 109, 117, 117, 127, 127, 129, 129, 139, 139, 148, 148, 152, 152, 156, 156, 161, 161, 175, 175, 721, 721, 722, 722, 728, 728, 728, 728, 824, 824, 828, 828, 1088, 1088, 1088, 1088, 1371, 1371, 1394, 1394, 1407, 1407, 1458, 1458]}}, "density_of_states": {"bin_width_cm-1": 100, "percent_of_modes": [24, 36, 0, 0, 0, 0, 0, 13, 7, 0, 7, 0, 0, 6, 7]}, "mean_frequency_cm-1": 479, "mean_frequency_by_element_cm-1": {"K": 117, "N": 934, "O": 448}, "debye_temperature_of_the_mean_frequency_K": 919, "widest_gap_cm-1": 518, "branch_groups": [{"branches": 36, "range_cm-1": [0, 203], "kinetic_energy_percent": {"O": 59, "K": 33}}, {"branches": 8, "range_cm-1": [721, 730], "kinetic_energy_percent": {"O": 93}}, {"branches": 4, "range_cm-1": [824, 828], "kinetic_energy_percent": {"N": 77, "O": 23}}, {"branches": 4, "range_cm-1": [1087, 1089], "kinetic_energy_percent": {"O": 100}}, {"branches": 8, "range_cm-1": [1360, 1476], "kinetic_energy_percent": {"N": 71, "O": 29}}], "zero_point_energy_meV_per_atom": 89.1, "vibrational_free_energy_meV_per_atom": {"50 K": 88, "100 K": 85, "200 K": 68, "298 K": 44, "600 K": -60, "1000 K": -250}, "vibrational_entropy_J_per_K_mol_atoms": {"50 K": 4.0, "100 K": 10.7, "200 K": 20.1, "298 K": 26.3, "600 K": 39.6, "1000 K": 50.9}, "isochoric_heat_capacity_J_per_K_mol_atoms": {"50 K": 7.1, "100 K": 12.0, "200 K": 14.8, "298 K": 16.8, "600 K": 21.0, "1000 K": 23.2}, "isochoric_specific_heat_at_298_K_J_per_g_K": 0.831, "mean_on_site_force_constant_N_per_m": {"K": 36, "N": 939, "O": 372}, "rms_displacement_along_one_axis_at_298_K_Å": {"K": 0.17, "N": 0.157, "O": 0.209}, "rms_displacement_along_one_axis_at_0_K_Å": {"K": 0.067, "N": 0.064, "O": 0.086}, "rms_displacement_by_axis_at_298_K_Å": {"K": {"a": 0.178, "b": 0.167, "c": 0.166}, "N": {"a": 0.161, "b": 0.166, "c": 0.143}, "O": {"a": 0.226, "b": 0.194, "c": 0.206}}}, "measured": ["Measured: heat capacity 96.3 J/(mol K) (298 K).", "Measured: standard entropy 31.81 cal/(mol K) (niter, 298.15 K).", "Measured: standard entropy 133 J/(mol K), or 26.6 J/(K·mol of atoms) (orthorhombic).", "Measured: standard entropy 133 J/(mol K) (orthorhombic)."], "ground_state": {"method": "r²SCAN", "program": "dft", "energy_above_hull_meV_per_atom": 15, "magnetic_order": "none"}, "notes_on_the_results": {"notes": ["The zone's boundary is listed only where a wave doubles the cell. The softest mode there has 76% of its kinetic energy on O and 15% on K. O moves furthest.", "The remaining notes are on the crystal's structure and ground state.", "The crystal's relaxation moved far from the starting structure.", "The crystal lies 15 meV per atom above another structure of this formula, a measured one (COD 9012754) in space group Pnma too but with its atoms arranged differently."]}, "run_times": {"this_property": ["r²SCAN single point, 19 runs (20 atoms, 32 k-points): 9 to 37 s each on 4 vCPUs, summing to 6.6 min.", "r²SCAN single point, 60 runs (40 atoms, 16 k-points): 6 to 31 s each on 16 vCPUs, summing to 14 min.", "r²SCAN DFPT permittivity and Born charges with their ground state (20 atoms, 36 k-points, further k-points of its own for the field's response): 9 s on 16 vCPUs (Intel Xeon).", "phonopy, phonon spectrum and thermal properties from given force constants (20 atoms): 5 s on 4 vCPUs (AMD EPYC).", "phonopy, phonon density of states from given force constants (20 atoms): 3 s on 4 vCPUs (AMD EPYC).", "phonopy, phonon dispersion from given force constants (20 atoms): 3 s on 4 vCPUs (AMD EPYC).", "Together these used 4.3 vCPU-hours."]}}